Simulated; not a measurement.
{"series": "The resistance of the Σ65 (11 3 0)[001] symmetric tilt boundary in cubic conductors", "what_changes": "the conductor, and with it any crystal structure and the boundary's lowest form, such as which element lies on its plane", "about": "These values are gathered from the members' own records, and the series may have further members that aren't given here. A pair of members is compared in the methods that have both. The methods disagree on it if two put it in opposite orders, each by more than any stated margin, and it's otherwise too close to tell if one is within that margin. Signs are counted likewise. A percentage is null where the mean size is within the margin. Agreement between methods doesn't show that they're right.", "quantities": [{"quantity": "the specific resistance at 300 K, in fΩ m²", "methods_and_checks": [{"for": ["Mo (bcc)"], "about": "Landauer transmission from plane-wave DFT, in r²SCAN, PBEsol and LAK (the meta-GGA of Lebeda, Aschebrock and Kümmel), across one flat, ordered boundary that r²SCAN relaxed from potentials' proposals. The resistance leaves out the perfect crystals' ballistic one. This method missed its lab check. As a share of what measured polycrystals show for each boundary crossed, which is itself uncertain by up to twofold, the median resistance of clean coincidence boundaries was about 90% in Al, 20% in Cu and 20% in Ni. Against less certain measurements it was about 50% in Au and 80% in Mo. Aluminium's coherent twin resisted 9 times as much as in its one measurement, in each of two programs. Earlier studies by this method missed too, as real boundaries in bulk metals resisted more than the calculated ones."}, {"for": ["Ta (bcc)", "W (bcc)"], "about": "Landauer transmission from plane-wave DFT, in r²SCAN, PBEsol, LAK (the meta-GGA of Lebeda, Aschebrock and Kümmel) and PBEsol+SOC (with spin–orbit coupling), across one flat, ordered boundary that r²SCAN relaxed from potentials' proposals. The resistance leaves out the perfect crystals' ballistic one. This method missed its lab check. As a share of what measured polycrystals show for each boundary crossed, which is itself uncertain by up to twofold, the median resistance of clean coincidence boundaries was about 90% in Al, 20% in Cu and 20% in Ni. Against less certain measurements it was about 50% in Au and 80% in Mo. Aluminium's coherent twin resisted 9 times as much as in its one measurement, in each of two programs. Earlier studies by this method missed too, as real boundaries in bulk metals resisted more than the calculated ones."}], "members": [{"member": "Mo (bcc)", "r²SCAN": 0.604, "PBEsol": 0.585, "LAK": 0.625}, {"member": "Ta (bcc)", "r²SCAN": 0.632, "PBEsol": 0.596, "LAK": 0.686, "PBEsol+SOC": 0.608}, {"member": "W (bcc)", "r²SCAN": 0.944, "PBEsol": 0.874, "LAK": 1.13, "PBEsol+SOC": 1.08}], "agreement": {"margin": 0.02, "all methods": {"on_each_member's_sign": {"agree": 3, "disagree": 0}, "on_each_pair's_order": {"agree": 2, "disagree": 0, "too_close_to_tell": 1}}, "PBEsol against r²SCAN": {"on_each_member's_sign": {"agree": 3, "disagree": 0}, "on_each_pair's_order": {"agree": 2, "disagree": 0, "too_close_to_tell": 1}, "mean_difference": -0.0417, "mean_absolute_difference_as_percent_of_the_mean_size": 5.7, "mean_absolute_difference_in_changes_between_members_as_percent_of_their_mean_size": 15.0}, "LAK against r²SCAN": {"on_each_member's_sign": {"agree": 3, "disagree": 0}, "on_each_pair's_order": {"agree": 3, "disagree": 0}, "mean_difference": 0.087, "mean_absolute_difference_as_percent_of_the_mean_size": 12.0, "mean_absolute_difference_in_changes_between_members_as_percent_of_their_mean_size": 48.5}, "PBEsol+SOC against r²SCAN": {"on_each_member's_sign": {"agree": 2, "disagree": 0}, "on_each_pair's_order": {"agree": 1, "disagree": 0}, "mean_difference": 0.056, "mean_absolute_difference_as_percent_of_the_mean_size": 10.2, "mean_absolute_difference_in_changes_between_members_as_percent_of_their_mean_size": 51.3}}}]}